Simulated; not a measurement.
{"formula": "ScZr4N5", "space_group": "I4/m", "property": "vacancy", "of": {"defect": "N vacancy", "site": ["N", "8h", 0.0977, 0.7024, 0], "charge": 0}, "method": {"name": "r²SCAN supercell, relaxed in a fixed cell", "program": "dft", "known_error": "In 25 pure metals the vacancy's energy was 0.3 eV from the measured one on average and up to 1.1 eV off; no alloy or metallic compound was checked, and of magnetic compounds only two oxides, whose O vacancies were 0.3 and 0.9 eV too high."}, "notes": ["It is in a supercell of 80 atoms that repeats every 10.2 Å.", "In the compound the chemical potential of N is at most its element's, and wherever it is lower, the vacancy costs less by as much.", "An element's sites are numbered in the order in which the structure lists them."], "values": {"formation_energy_with_its_atom_put_in_its_element_eV": 3.76, "the_same_with_no_atom_moved_eV": 3.97, "element_as": "N₂ molecules", "change_of_net_moment_muB": 0.0}, "structure": {"cell": {"a": 7.218, "c": 4.571}, "sites": [["Sc", "2a", 0, 0, 0], ["Zr", "8h", 0.2009, 0.3976, 0], ["N", "2b", 0, 0, 0.5], ["N", "8h", 0.0977, 0.7024, 0]], "relaxed_in": "r²SCAN", "starting_structure": "a calculated one from the Alexandria database"}, "ground_state": {"method": "r²SCAN", "program": "dft", "energy_above_hull_meV_per_atom": 5, "magnetic_order": "none"}, "notes_on_the_results": {"notes": ["Of the sites that DFT relaxed, the cheapest is N2.", "Relaxing moves the nearest atoms: 1 Sc by 0.06 Å outwards; 5 Zr by 0.04 Å outwards on average.", "A learned potential (PET-OMat) gave DFT its first guesses, and found no other low minimum by pushing the atoms around this vacancy. Also relaxed: N1, 0.18 eV higher (its largest move is Zr's 0.06 Å). That comparison is only on the relaxation's coarser k-points."]}, "run_times": {"this_property": ["The learned potential PET-OMat, relaxations of a supercell with a vacancy (79 atoms, 2 defect positions): 22 s on 16 vCPUs (Intel Xeon).", "r²SCAN relaxation in a fixed cell, 3 runs (16 k-points, 4 steps): from 33 s (79 atoms) to 55 s (80 atoms) on 16 vCPUs (Intel Xeon), summing to 2.4 min.", "r²SCAN single point, 5 runs (79 atoms): from 46 s (16 k-points, spin-polarised) to 4.3 min (144 k-points) on 16 vCPUs (Intel Xeon), summing to 9.0 min.", "r²SCAN single point, 4 runs: from 27 s (10 atoms, 128 k-points) to 2.6 min (10 atoms, 1,152 k-points) on 4 vCPUs, summing to 6.4 min.", "Together these used 3.6 vCPU-hours.", "Its runs, timed or not, include those on the perfect crystal, but not any shared ones behind its element's energy."]}}